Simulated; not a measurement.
{"formula": "Y5Te8", "space_group": "C2/m", "property": "Bader charges", "method": {"name": "r²SCAN+rVV10, with Bader's analysis of the density", "program": "our DFT code", "known_error": "In our tests on over 100 crystals, our DFT code's and VASP's mean charges of an element differed by 0.01 e in the median, and by about 0.3 e at most, in perchlorates, where our DFT code's match a calculation with all the electrons."}, "notes": ["Sites are numbered by element in the order of the structure's list, and are given only where an element's atoms differ by 0.05 e or more.", "A Bader charge is not an oxidation state: in a salt it's usually smaller, and in an alloy it also counts how the atoms share the space.", "Our own script averages the atoms' charges, and gives any maximum of the density on a bond between two like atoms of a non-metal or metalloid to those atoms.", "Electrons between the atoms, as in an electride, count as an atom's unless the density has a maximum there.", "The values leave out spin–orbit coupling."], "values": {"mean_charges_e": {"Y": 1.84, "Te": -1.15}, "charges_of_unlike_sites_e": {"Te1": -1.17, "Te2": -1.07, "Te3": -1.18}, "mean_basin_volumes_Å3": {"Y": 16.3, "Te": 47.6}}, "structure": {"cell": {"a": 14.29, "b": 8.664, "c": 10.23, "beta": 133.11}, "sites": [["Y", "2a", 0, 0, 0], ["Y", "4h", 0, 0.2612, 0.5], ["Y", "4i", 0.2695, 0, 0.0087], ["Te", "4i", 0.029, 0, 0.3241], ["Te", "4i", 0.4501, 0, 0.663], ["Te", "8j", 0.2095, 0.2423, 0.1718]], "relaxed_in": "r²SCAN+rVV10", "starting_structure": "a calculated one from the Alexandria database"}, "ground_state": {"method": "r²SCAN+rVV10", "program": "our DFT code", "energy_above_hull_meV_per_atom": 82, "magnetic_order": "none"}, "notes_on_the_results": {"notes": ["The remaining notes are on the crystal's structure and ground state.", "Spin–orbit coupling takes the ground state's density of states at the Fermi level from 0.41 to 0.29 per eV per atom."]}, "run_times": {"this_property": ["Our DFT code, r²SCAN+rVV10 single point with Bader charges (13 atoms, 192 k-points): 30 s on 16 vCPUs (AMD EPYC)."]}}